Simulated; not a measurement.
{"fragment": "Ru(CH3C(O)CHC(CH2)O)(acac)(CO)2", "formula": "RuC12H13O6", "covered_by": "Si*, 25 in the cell, or 15.7 a nm²", "abbreviations": {"acac": "acetylacetonate, C5H7O2"}, "face": "Ru(0001)", "about": "Part of a network of reactions for the thermal atomic layer deposition of Ru on itself. The slab was cut from the crystal at rev-vdW-DF2's lattice (a = 2.711, c = 4.276 Å), and is 6.4 Å thick, with its lowest 50% of atoms held. In rev-vdW-DF2's tests of this slab with Cl, CO and an adatom, a finer k-mesh than the energies' moved an energy of adsorption by up to 0.01 eV (0.5%), a wider cell (where the site was the same) by 0.01 eV (0.6%), and more held layers by 0.07 eV (3.3%), where the percentages are of those energies' mean size.", "method": "Plane-wave PAW DFT in our DFT code. rev-vdW-DF2 made the structures and vibrations, from starts that learned potentials proposed, and r²SCAN+rVV10, optB88-vdW and RPBE are single points on those structures. optB88-vdW is close kin to rev-vdW-DF2, so their agreement shows little. RPBE has no dispersion, so it binds large fragments too weakly, to the slab and to each other. A star marks what is adsorbed. Energies are electronic, with no zero-point energy unless they say so. PET-MAD ran with D3 dispersion. The slab is Ru100, with its lowest 50 atoms held, in a cell of 1.59 nm² by 27.5 Å, with a dipole correction. Its k-mesh is 2×2 shifted for structures and 3×3 shifted for energies, which are extrapolated from a Gaussian smearing of 0.2 eV. Each energy had a search for lower electronic states. rev-vdW-DF2's also tested for a magnet, and the other methods have spin only where it found one. In a bond or a structure the slab's atoms are marked (s) and the layer's (l), and z is from the slab's highest atom under the layer alone. Atoms count as bonded within 1.22 times the sum of their covalent radii plus 0.1 Å, and hollows of different stacking aren't told apart. Wavenumbers are with the slab held still, so by the reduced mass the stretch of a bond to one of its atoms is too low, by up to about half where that atom is much the lighter. The layer is held still too, so the stretch of a heavy atom's bond to one of its light atoms can be several times too low. The layer serves as the surface. Its atoms stay near their places in the lowest arrangement found in which all touch the slab, and none of the slab's moves by over about 1.8 Å. Each energy is taken against that layer alone. Whatever the equation names is added to the whole layer. Whether such a layer would form, or last at a process's temperature, isn't tested here.", "the_layer_alone_in_rev-vdW-DF2": {"copies_by_their_bonds": {"Si to 3 Ru": 23, "no bond to the slab": 2}, "contacts_of_bonding_length_between_copies": {"Si–Si": 59}}, "known_errors": ["Against 9 binding energies of H, O and small molecules on Ru, Rh and Ir, derived from measurements, the mean absolute error was 0.33 eV (29% of the mean size) in rev-vdW-DF2, 0.49 (43%) in r²SCAN+rVV10, 0.33 (29%) in optB88-vdW and 0.29 (25%) in RPBE. In rev-vdW-DF2, all of them were too strong. RPBE's error is mostly that of NH₃ and two alkanes, which it binds too weakly or not at all. In rev-vdW-DF2, 7 differences between them of over 0.2 eV (0.61 on average) were 25% off, and 100% had the right sign. So rev-vdW-DF2 missed our pass mark (0.2 eV and 25%, with differences under 50% off and 85% right in sign). Trends between faces are barely tested. No measured case had a halogen, a precursor or a large ligand, or was on Mo or a compound.", "In all 26 whole reactions that were checked against tabulated enthalpies (of metal halides, carbonyls and RuO₄), all four methods put the way from the gaseous precursor to the film too far uphill, by a mean 1.6 to 1.9 eV a molecule (47% to 57% of the mean size). Their spread doesn't show this error, and how it's shared among the steps is unknown.", "That check is of clean faces. Among spectators only two values were checked, water's binding among O on Ru and CO's barrier to burning among O on Rh (with 0.44 of a layer, against the measured 0.5), and the mean absolute error was 0.18 eV (20% of the mean size) in rev-vdW-DF2, 0.33 (37%) in r²SCAN+rVV10, 0.18 (21%) in optB88-vdW and 0.27 (30%) in RPBE. These are too few for a pass.", "A lower arrangement may exist. A fragment that is no step's reactant has seldom had such a start.", "Of 161 random states and tops on covered faces, a search twice as long from another seed found one lower by over 0.1 eV for 29 (18%), by 1.12 eV at most, and only a higher one for 25. It found one for 1 of the 2 that had none.", "In 14 random cases with no spin in the narrower cells, VASP's r²SCAN+rVV10 gave the saddles' heights over their two ends within 0.008 eV of this program's on average (1.0% of their mean size), and 0.04 eV at worst."], "search": "The learned potential PET-MAD relaxed 112 starts, and then 96 changes to the lowest. Another learned potential relaxed the lowest again, with more starts. DFT relaxed 3 of the proposed structures.", "reaction": "Ru(solid) + 12 CH4(g) + 6 H2O(g) → Ru(CH3C(O)CHC(CH2)O)(acac)(CO)2* + 23.5 H2(g)", "its_energy_eV": {"covered": {"rev-vdW-DF2": 11.6, "r²SCAN+rVV10": 12.61, "optB88-vdW": 10.93, "RPBE": 16.7, "range": "5.77 eV, 45% of their mean size (1.68 eV without RPBE)", "signs": "agree"}, "clean": {"rev-vdW-DF2": 10.51, "r²SCAN+rVV10": 11.43, "optB88-vdW": 10.05, "RPBE": 16.68}}, "rise_from_the_clean_face_eV": {"rev-vdW-DF2": 1.09, "r²SCAN+rVV10": 1.19, "optB88-vdW": 0.88, "RPBE": 0.02, "range": "1.17 eV, 147% of their mean size (0.31 eV without RPBE)", "signs": "too near zero to tell"}, "in_rev-vdW-DF2": {"bonded": "Ru to 3 Si; C to 1 Si (×2); O to 1 Si (×3)", "bonded_on_the_clean_face": "Ru to 2 Ru; C to 1 Ru (×4); O to 1 Ru (×3); H to 1 Ru", "bonds_to_the_slab_Å": {"Ru1–Si(l)": [2.45, 2.59, 2.95], "C2–Si(l)": [1.92], "O14–Si(l)": [1.8], "O20–Si(l)": [1.66], "C23–Si(l)": [2.02], "O28–Si(l)": [1.69]}, "own_bonds_Å": {"C2–C5": 1.49, "Ru1–O6": 2.17, "C5–O6": 1.27, "C5–C7": 1.43, "C7–C9": 1.38, "C9–C10": 1.49, "C9–O14": 1.33, "C15–C19": 1.49, "C19–O20": 1.37, "C19–C21": 1.34, "C21–C23": 1.49, "C23–C24": 1.51, "Ru1–O28": 2.27, "C23–O28": 1.51, "Ru1–C29": 1.9, "C29–O30": 1.16, "Ru1–C31": 1.84, "C31–O32": 1.16}, "bader_charge_e": -3.29, "bader_charges_e": {"Ru1": 0.62, "C2": -0.61, "C5": 0.79, "O6": -1.11, "C7": -0.06, "C9": 0.61, "C10": 0.02, "O14": -1.31, "C15": 0.04, "C19": 0.48, "O20": -1.39, "C21": -0.01, "C23": -0.16, "C24": 0.01, "O28": -1.27, "C29": 0.93, "O30": -1.11, "C31": 0.92, "O32": -1.12}, "work_function_eV": {"the_layer_alone": 5.03, "with_it": 4.32}, "structure_Å": "Ru1 0.00 0.00 3.85; C2 -3.39 2.30 4.98; H3 -3.94 1.38 4.76; H4 -3.86 2.90 5.78; C5 -1.94 2.03 5.23; O6 -1.55 0.83 5.13; C7 -1.07 3.14 5.48; H8 -0.07 2.94 5.85; C9 -1.43 4.45 5.20; C10 -0.54 5.62 5.47; H11 -0.22 6.06 4.51; H12 -1.11 6.40 6.01; H13 0.35 5.33 6.05; O14 -2.56 4.77 4.57; C15 -5.72 -1.30 5.21; H16 -5.69 -2.04 6.02; H17 -5.69 -0.29 5.65; H18 -6.67 -1.39 4.67; C19 -4.57 -1.49 4.28; O20 -4.53 -0.56 3.27; C21 -3.60 -2.41 4.39; H22 -3.66 -3.13 5.22; C23 -2.42 -2.53 3.49; C24 -1.33 -3.31 4.19; H25 -0.41 -3.39 3.58; H26 -1.67 -4.33 4.42; H27 -1.10 -2.82 5.14; O28 -1.84 -1.16 3.19; C29 0.82 -1.31 4.96; O30 1.50 -2.02 5.57; C31 1.39 1.09 4.38; O32 2.20 1.72 4.92; Si(l) -0.37 1.52 1.79; Si(l) 0.92 -0.86 1.74; Si(l) -1.67 -0.79 1.55; Si(l) -3.21 3.49 3.48; Si(l) -4.60 -0.73 1.62; Si(l) -2.94 -3.21 1.66"}, "doubts": ["Some of these results are doubtful; see the notes after them."], "notes_on_the_results": {"doubts": ["In rev-vdW-DF2 1 of 3 starts of Ru(CH3C(O)CHC(CH2)O)(acac)(CO)2* didn't stay as they were. The lowest of those became Ru(CO)2* + acac* + CH3C(O)CHC(CH2)O*, 0.44 eV below the given state, which may be short-lived."]}, "run_times": ["a search for a fragment's layers with the learned potential PET-MAD (137 atoms): 3,958 s on 16 vCPUs (AMD EPYC).", "anneals by molecular dynamics, and relaxations with a learned potential, and not DFT (125 atoms): 116 s on one shared H100.", "relaxations with a learned potential, and not DFT, 2 runs (125 to 157 atoms): 2 to 50 s each on one shared H100.", "rev-vdW-DF2 relaxation of a slab in our DFT code, 8 runs (125 to 157 atoms): 85 to 2,852 s each on 16 vCPUs (AMD EPYC, Intel Xeon).", "rev-vdW-DF2 single point on a slab in our DFT code, with a search for lower electronic states, 3 runs (125 atoms): 75 to 2,679 s each on 16 vCPUs (Intel Xeon).", "a search for a fragment's poses with the learned potential PET-MAD (157 atoms): 1,950 s on 16 vCPUs (AMD EPYC).", "r²SCAN+rVV10 single point on a slab in our DFT code, with a search for lower electronic states, 2 runs (125 to 157 atoms): 1,110 to 1,232 s each on 16 vCPUs (Intel Xeon).", "optB88-vdW single point on a slab in our DFT code, with a search for lower electronic states, 2 runs (125 to 157 atoms): 339 to 342 s each on 16 vCPUs (AMD EPYC, Intel Xeon).", "RPBE single point on a slab in our DFT code, with a search for lower electronic states, 2 runs (125 to 157 atoms): 90 to 166 s each on 16 vCPUs (AMD EPYC, Intel Xeon).", "a run of our DFT code that needed more memory (157 atoms): 1,057 s on 16 vCPUs (Intel Xeon).", "rev-vdW-DF2 single point on a slab in our DFT code, with a search for lower electronic states (157 atoms): 534 s on 32 vCPUs (Intel Xeon).", "rev-vdW-DF2 force constants of an adsorbate by finite differences in our DFT code, 6 runs (157 atoms): 1,109 to 5,359 s each on 16 vCPUs (AMD EPYC, Intel Xeon)."]}